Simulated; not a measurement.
{"formula": "Ag4Zn2Ga", "space_group": "Cmmm", "property": "optical response and colour of a metal", "method": {"name": "r²SCAN", "program": "dft", "known_error": "In our tests on 21 metals, its reflectance near 633 nm missed the measured one by 4 percentage points in the median, but by 19 to 28 in copper, TiN and AuAl₂, and in an earlier test by 38 in VN."}, "notes": ["The spectrum is that of independent particles, without local fields or spin–orbit coupling. The free electrons' damping isn't calculated, but taken as 0.1 eV. The transitions between bands are smeared by 0.1 eV, and their lifetimes, which would smooth peaks and dips, are left out.", "A reflectance is a flat surface's at normal incidence, and the colour is that of its mirror reflection in daylight. They and ε are means over polarisations. The film is free-standing and has that mean ε, and the sunlight is AM1.5G. The sphere is far smaller than the wavelength, and a value for a range is a mean over photon energy. The dip is the lowest clear local minimum from 390 to 750 nm, and its place is only rough.", "r²SCAN puts the filled d bands of Ag too high, so any transitions from them begin too low, in a true metal by some tenths of an eV.", "The lowest plasmon is taken as the first energy at which ε₁ rises through zero with an ε₂ under 2, or under 5 if that zero is sharp. The strongest peak of energy loss can lie far higher. Over 8 eV ε₁ often grazes zero, so the plasmon can be many eV wide, and another zero could have counted. Its energy hasn't been tested against measurement."], "structure": {"cell": {"a": 7.102, "b": 8.072, "c": 4.161}, "sites": [["Ag", "4e", 0.25, 0.25, 0], ["Ag", "4h", 0.2995, 0, 0.5], ["Zn", "4j", 0, 0.2181, 0.5], ["Ga", "2a", 0, 0, 0]], "relaxed_in": "r²SCAN", "starting_structure": "a calculated one from the Alexandria database"}, "values": {"unscreened_plasma_energy_of_free_electrons_eV": 6.44, "least_unscreened_plasma_energy_over_polarisations_eV": 5.27, "polarisation_of_plasmon_and_onset": "along c", "lowest_plasmon_eV": 9.69, "interband_onset_eV": null, "reflectance_percent": {"450 nm": 66, "550 nm": 63, "633 nm": 62, "650 nm": 64}, "permittivity_at_633_nm": {"ε1": -5.7, "ε2": 17}, "dip_in_reflectance": {"wavelength_nm": 600, "reflectance_percent": 60}, "interband_ε2": {"0.5 eV": 85, "0.75 eV": 44, "1 eV": 32, "1.25 eV": 25, "1.5 eV": 19, "2 eV": 17, "3 eV": 11, "5 eV": 3.0}, "plasmonic_quality_−ε1/ε2_at_633_nm": 0.34, "colour_CIELAB": {"L*": 83, "a*": -1, "b*": -3, "C*": 3}, "sunlight_absorbed_by_an_opaque_piece_percent": 28, "daylight_through_a_10_nm_film_percent": 21, "width_of_hyperbolic_range_eV": 0.0, "absorption_of_a_small_sphere_in_water_um2_per_um3": {"400 to 700 nm": 15, "700 to 1350 nm": 3.6}, "mean_interband_ε2_from_800_to_2500_nm": 37}, "ground_state": {"method": "r²SCAN", "program": "dft", "energy_above_hull_meV_per_atom": 69, "magnetic_order": "none"}, "notes_on_the_results": {"notes": ["The free electrons' plasma energy is 6.44 eV (5.3 along a, 6.4 along b and 7.4 along c). The plasmon is given for light polarised along c, where the crystal conducts best. With the transitions between bands, the lowest plasmon lies at 9.69 eV, where that polarisation's ε₁ rises through zero and ε₂, with the free electrons' part, is 1.7.", "Up to 8 eV, the mean ε₂ of the transitions between bands has a local peak of 20 at 2.2 eV. For light polarised along c, the ε₂ of the transitions between bands is already over 1 at 0.3 eV, the lowest energy that is looked at, so no onset is given. A clear window, in which it stays under 1 just above the plasmon, is looked for only where the plasmon lies under 5 eV.", "At 633 nm, by axis, ε is 0.22 + 23i along a, −8.3 + 17i along b and −9.0 + 9.6i along c. Depending on the polarisation, it reflects 56% along a, 62% along b and 66% along c, a contrast of 10 points.", "Between 0.5 and 5 eV, a small sphere of it in water absorbs with its most prominent peak at 4.95 eV, where its cross-section for each volume is 159 μm² per μm³ and ε is −2.6 + 2.7i for the polarisation that absorbs most. The sphere's plasmon needs ε₁ near −3.5 and a small ε₂.", "From 1.94 eV to 2.10 eV, ε₁ is negative for one polarisation and positive for another. But to count as hyperbolic it has to be larger in size than ε₂ in both, and no such range is 0.05 eV wide. Within that stretch it comes nearest at 2.04 eV, where ε is 0.60 + 25i along a, −8.0 + 19i along b and −7.3 + 11i along c."]}, "run_times": {"this_property": ["r²SCAN single point with independent-particle optics (7 atoms, 512 k-points, 95 bands, k·p interpolation between the k-points): 84 s on 4 vCPUs (AMD EPYC)."]}}